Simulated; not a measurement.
{"formula": "BeCN2", "space_group": "I-4m2", "property": "Seebeck coefficient against doping and temperature", "of": {"carriers": "electrons"}, "method": {"name": "Boltzmann equation at a constant relaxation time, on r²SCAN's bands with spin–orbit coupling", "program": "The DFT code and BoltzTraP2 26.3.1", "known_error": "In our only tests with gaps over 1 eV in r²SCAN, on three oxides and TiCoSb, whose gaps reach 2.2 eV, it fell short of all 14 measured coefficients, typically by a third."}, "notes": ["BoltzTraP2 interpolated the bands from 405 k-points that symmetry leaves distinct, and misses further points near the edges by about 1 meV.", "Each mass is that of one parabolic band with as many electrons and the same conductivity or Seebeck coefficient.", "The values without an axis are for grains of all orientations side by side.", "While one sign of carrier conducts, the coefficient depends on how the relaxation time changes with energy, and not on its length. The second set of values has scattering in proportion to the density of states, which in doped crystals missed measurements by more, nearly always falling short, and sometimes had the wrong sign.", "Doping only moves the Fermi level in the static crystal's bands, which is crude at 10²¹ per cm³. Phonon drag and polarons are left out, and whether the crystal can be so doped or so heated isn't calculated.", "The remaining notes are on the crystal's structure and ground state.", "The gap in r²SCAN is typically 20 to 30% too narrow, by our tests."], "caution": "Some of these results are doubtful; see the notes after them.", "structure": {"cell": {"a": 2.97, "c": 8.571}, "sites": [["Be", "2a", 0, 0, 0], ["C", "2c", 0, 0.5, 0.25], ["N", "4f", 0, 0.5, 0.1076]], "relaxed_in": "r²SCAN", "starting_structure": "a calculated one from the Alexandria database"}, "values": {"net_doping_per_cm3": [1e+18, 1e+19, 1e+20, 1e+21], "seebeck_coefficient_microvolt_per_K": {"300 K": [-558, -361, -175, -55], "600 K": [-654, -457, -264, -116], "900 K": [-725, -527, -333, -168]}, "seebeck_coefficient_with_scattering_by_density_of_states_microvolt_per_K": {"300 K": [-508, -312, -134, -19], "600 K": [-596, -398, -206, -45], "900 K": [-647, -449, -254, -80]}, "seebeck_coefficient_by_axis_microvolt_per_K": {"a": {"300 K": [-558, -361, -175, -55], "600 K": [-655, -457, -264, -118], "900 K": [-727, -529, -335, -171]}, "c": {"300 K": [-558, -361, -175, -54], "600 K": [-654, -457, -264, -115], "900 K": [-724, -526, -332, -167]}}, "conductivity_over_relaxation_time_1e18_per_ohm_m_s": {"300 K": [0.037, 0.37, 3.7, 34], "600 K": [0.036, 0.36, 3.6, 34], "900 K": [0.034, 0.34, 3.4, 32]}, "conductivity_over_relaxation_time_by_axis_1e18_per_ohm_m_s": {"a": {"300 K": [0.017, 0.17, 1.7, 16], "600 K": [0.016, 0.16, 1.6, 15], "900 K": [0.016, 0.16, 1.6, 15]}, "c": {"300 K": [0.078, 0.78, 7.7, 72], "600 K": [0.075, 0.75, 7.5, 70], "900 K": [0.072, 0.72, 7.1, 67]}}, "fermi_level_above_the_conduction_band_bottom_eV": {"300 K": [-0.1, -0.04, 0.03, 0.21], "600 K": [-0.26, -0.14, -0.01, 0.19], "900 K": [-0.45, -0.27, -0.08, 0.15]}, "conductivity_mass_in_electron_masses": {"300 K": [0.76, 0.76, 0.76, 0.82], "600 K": [0.78, 0.78, 0.79, 0.84], "900 K": [0.82, 0.82, 0.83, 0.88]}, "seebeck_mass_in_electron_masses": {"300 K": [1.6, 1.6, 1.7, 1.8], "600 K": [1.7, 1.7, 1.8, 2.2], "900 K": [2.0, 2.0, 2.0, 2.4]}, "highest_power_factor_over_relaxation_time_1e10_W_per_m_K2_s": {"300 K": 12, "600 K": 45, "900 K": 91}, "doping_at_that_power_factor_per_cm3": {"300 K": 2e+20, "600 K": 1e+21, "900 K": 1e+21}, "seebeck_coefficient_at_that_power_factor_microvolt_per_K": {"300 K": -130, "600 K": -116, "900 K": -168}, "gap_of_these_bands_eV": 4.12}, "ground_state": {"method": "r²SCAN", "program": "dft", "energy_above_hull_meV_per_atom": 57, "magnetic_order": "none"}, "notes_on_the_results": {"notes": ["The bands have a gap of 4.12 eV, against a gap of 4.13 eV without spin–orbit coupling.", "Within 0.3 eV of their bottom, the conduction bands have minima at the zone-boundary point k = (0.5, 0.5, 0) (2 valleys) and at a point near k = (0.36, 0, 1) (4 valleys, 0.27 eV higher). Here k is in the reciprocal axes of the conventional cell. Valleys with a barrier of under 15 meV between them count as one.", "The highest power factor is sought among the dopings of 10¹⁷ to 10²¹ per cm³ that give the coefficient the carriers' own sign, and leave the Fermi level within 0.5 eV of the gap. At 600 and 900 K it is still rising at one of those limits.", "The remaining notes are on the crystal's structure and ground state.", "The crystal lies 57 meV per atom above another structure of this formula, one from our own calculations in space group Cmc2_1."]}, "run_times": {"this_property": ["r²SCAN+SOC single point with band energies, 3 runs (4 atoms, 243 k-points): from 8 s (bands at 100 k-points) to 10 s (bands at 167 k-points) on 4 vCPUs (AMD EPYC), summing to 27 s.", "BoltzTraP2, band interpolation and Boltzmann transport (4 atoms, 8 bands, 405 irreducible k-points): 14 s on 4 vCPUs (AMD EPYC).", "BoltzTraP2, band interpolation and search for valleys (4 atoms, 8 bands, 405 irreducible k-points): 8 s on 4 vCPUs (AMD EPYC).", "Together these used 3.3 vCPU-minutes."]}}